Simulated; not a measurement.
{"formula": "LaRhIrSnP", "space_group": "P4/nmm", "property": "electric field gradients and quadrupole couplings", "method": {"name": "r²SCAN", "program": "dft", "known_error": "These runs use's own PAW data, which differ from the ground state's."}, "notes": ["The gradients are for atoms at rest. Vzz is the tensor's principal value of largest size. A coupling is the size of eQVzz/h, for the isotope's tabulated quadrupole moment Q (Stone, IAEA, INDC(NDS)-0833, 2021).", "Spin–orbit coupling is left out, which can move the gradients at and beside Ir and Sn. In our tests it moved some heavy elements' by next to nothing, and Bi's in Bi₂Se₃ by over half."], "caution": "Some of these results are doubtful; see the notes after them.", "structure": {"origin_choice": 2, "cell": {"a": 4.408, "c": 10.089}, "sites": [["La", "2c", 0.25, 0.25, 0.2748], ["Rh", "2c", 0.25, 0.25, 0.591], ["Ir", "2a", 0.75, 0.25, 0], ["Sn", "2c", 0.25, 0.25, 0.8573], ["P", "2b", 0.75, 0.25, 0.5]], "relaxed_in": "r²SCAN", "starting_structure": "a calculated one from the Open Quantum Materials Database"}, "values": {"sites": {"La": {"Vzz_1e21_V_per_m2": -5.21, "asymmetry": 0.0, "isotope": "139La", "quadrupole_coupling_size_MHz": 25.9, "highest_NQR_line_MHz": 5.56}, "Rh": {"Vzz_1e21_V_per_m2": -2.7, "asymmetry": 0.0}, "Ir": {"Vzz_1e21_V_per_m2": 2.45, "asymmetry": 0.0, "Vzz_axis": "along c", "isotope": "191Ir", "quadrupole_coupling_size_MHz": 48.4, "highest_NQR_line_MHz": 24.2}, "Sn": {"Vzz_1e21_V_per_m2": -3.52, "asymmetry": 0.0}, "P": {"Vzz_1e21_V_per_m2": -3.0, "asymmetry": 0.0}}}, "ground_state": {"method": "r²SCAN", "program": "dft", "energy_above_hull_meV_per_atom": 59, "magnetic_order": "none"}, "notes_on_the_results": {"notes": ["By Löwdin's projections in the DFT code, Ir's d orbitals hold 8.16 electrons, and dxy + dx²−y² − (dxz + dyz)/2 − dz² is −0.15, with z along the axis of Vzz. These counts move charge from anions to cations, so they compare only between sites with like neighbours, and to about 0.03 electron. A positive imbalance makes Vzz more positive, but uneven p orbitals, which aren't counted, often outweigh it.", "The gradient at Ir is less sure than the known error says.", "At La, Rh, Sn and P, a coarser mesh of k-points may change the gradient by up to a quarter, or by 0.04 × 10²¹ V/m² where it is small."]}, "run_times": {"this_property": ["r²SCAN single point with electric field gradients (10 atoms, 2,028 k-points): 2.5 min on 4 vCPUs (Intel Xeon).", "r²SCAN single point with electric field gradients on a coarser k-mesh as a check (10 atoms, 968 k-points): 40 s on 4 vCPUs (Intel Xeon).", "r²SCAN single point (10 atoms, 432 k-points): 40 s on 4 vCPUs (Intel Xeon).", "Together these used 16 vCPU-minutes."]}}